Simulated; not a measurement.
{"formula": "MnH2Cl4", "space_group": "C2/m", "property": "magnetic ordering temperature, exchange couplings and magnons", "method": {"name": "r²SCAN+U+rVV10 (U = 1.7 eV on Mn) fit to collinear orders' energies, with a classical Monte Carlo", "program": "The DFT code and UppASD 6.0.2", "known_error": "On oxides and fluorides with a U it was mostly too low, and came within a quarter of the measured ordering temperature for 7 of 9 in our first test but only 1 of 11 in a second, where it gave 0.1 to 2 times the measured one, and it was far too high for a ferromagnetic iodide."}, "notes": ["These values belong to the calculated collinear order, which may well not be the real one, and another order would have others.", "The couplings are from the energies of collinear orders, with the relaxed crystal held. 16 runs were made, in cells of up to 28 atoms. The k-meshes have 18 to 40 points.", "The magnons are from linear spin-wave theory without anisotropy.", "The Curie–Weiss temperature is much rougher than an ordering temperature, and can have the wrong sign where couplings compete.", "A coupling's neighbours are the number of such pairs that an atom of its first site has, on average.", "With the same couplings, quantum spins S would have mean-field and Curie–Weiss temperatures (S + 1)/S times as large as these classical ones.", "With a U the couplings and magnons may still be too strong. Classical spins order too low, which can hide that in the temperature.", "The remaining notes are on the crystal's structure and ground state.", "In our tests on five chlorides and bromides, the gap in r²SCAN with a U was up to 1.5 eV too narrow.", "r²SCAN+U+rVV10 can choose the wrong magnetic order, or give one to a crystal that really has none."], "caution": "Some of these results are doubtful; see the notes after them.", "values": {"neel_temperature_K": 6.2, "mean_field_temperature_K": 16, "curie_weiss_temperature_K": 12, "model_keeps_the_order": true, "magnon_bandwidth_meV": 3.4, "fastest_magnon_speed_km_per_s": 0.25, "slowest_magnon_speed_km_per_s": 0.13, "mean_spins_with_what_they_induce_μB": {"Mn": 5.0}, "chief_couplings": [{"pair": "Mn–Mn", "distance_Å": 3.69, "neighbours": 2, "spins": "parallel", "J_meV": 2.01}, {"pair": "Mn–Mn", "distance_Å": 6.1, "neighbours": 4, "spins": "opposed", "J_meV": -0.07}, {"pair": "Mn–Mn", "distance_Å": 7.38, "neighbours": 2, "spins": "parallel", "J_meV": -0.25}, {"pair": "Mn–Mn", "distance_Å": 7.45, "neighbours": 4, "spins": "opposed", "J_meV": -0.06}]}, "structure": {"cell": {"a": 11.621, "b": 3.688, "c": 6.47, "beta": 94.22}, "sites": [["Mn", "2a", 0, 0, 0], ["H", "4i", 0.2294, 0, 0.2711], ["Cl", "4i", 0.129, 0, 0.3563], ["Cl", "4i", 0.3804, 0, 0.1324]], "relaxed_in": "r²SCAN+U+rVV10 (U = 1.7 eV on Mn)", "starting_structure": "a calculated one from the Alexandria database"}, "ground_state": {"method": "r²SCAN+U+rVV10", "program": "dft", "energy_above_hull_meV_per_atom": 24, "magnetic_order": "antiferromagnetic", "kind_of_order_is_decided_in_this_method": false}, "notes_on_the_results": {"notes": ["They are fitted to E = −Σ J e·e over pairs of unit vectors, so a positive J favours parallel spins. There are 5 couplings, out to 7.4 Å, which take in those of longer bonds. Of the couplings, 1 is too small to tell from none, and taken as none. The fit misses the energies by 0.05 meV per spin, where those energies span 4.4 meV per spin. So large a misfit could hide weak couplings that matter, so the results are rough.", "All of one atom's couplings add up to: Mn +4.05 meV. In such a sum each counts as positive where it favours this order. In the model, parallel spins lie 0.52 meV per spin above this order, with the structure held.", "In the model this order is stable against every small turn, so no spiral, canting or other order lies lower.", "The remaining notes are on the crystal's structure and ground state.", "The crystal's relaxation moved far from the starting structure.", "The crystal's relaxation began in space group P-1 with 7 atoms in the primitive cell, and ended within 0.03 Å of the higher symmetry of space group C2/m.", "The magnetic order is undecided, since the lowest states are too close to rank with confidence.", "The gap depends on the order: in r²SCAN+U+rVV10 and on the same k-points, another state, with a net moment of 5.0 μB per formula unit, has a gap that is 0.17 eV narrower."]}, "run_times": {"this_property": ["r²SCAN+U+rVV10 single point, 16 runs (spin-polarised): from 3 s (14 atoms, 40 k-points) to 14 s (28 atoms, 3×3×3 k-mesh) on 16 vCPUs, summing to 1.8 min.", "UppASD, classical Heisenberg Monte Carlo temperature scan with the model's ground state and spin waves (2 spins and 12 couplings per cell, supercells of some thousands of spins): 14 s on 16 vCPUs (Intel Xeon).", "Together these used 32 vCPU-minutes."]}}